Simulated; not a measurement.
{"formula": "C12H8N6O2S2", "space_group": "P-1", "property": "refractive index and optical absorption", "method": {"name": "r²SCAN+rVV10 by independent particles, moved to HSE06's gap, without excitons, local fields, phonons or spin–orbit coupling", "program": "dft", "known_error": "In our tests on three crystals of molecules or rare-gas atoms the refractive index was 6 to 9% too high, partly because their relaxed cells are denser than the measured ones."}, "notes": ["Local fields, which are strong in a molecule or a molecular ion, would lower the index most along its bonds, and can halve the birefringence, though they hardly changed a carbonate's.", "The onsets rest on HSE06's gap, which is too narrow in such crystals, and leave out excitons, which lower a real edge and so take back much of that error, or reverse it. In our two tests, that gap lay 0.3 and 0.4 eV above the measured edge of absorption.", "Coordinates of k are in the reciprocal axes of the conventional cell."], "caution": "Some of these results are doubtful; see the notes after them.", "values": {"refractive_index_at_long_wavelengths": 2.07, "electronic_permittivity": 4.29, "refractive_index_at_589_nm": 2.15, "refractive_index_at_589_nm_by_polarisation": {"at 20° from a": 1.43, "at 24° from b": 2.3, "at 33° from c": 2.56}, "birefringence_at_long_wavelengths": 0.647, "birefringence_at_589_nm": 1.131, "abbe_number": null, "onset_of_direct_absorption_at_1_per_μm_eV": 1.45, "onset_above_band_gap_eV": 0.02, "onset_of_direct_absorption_at_10_per_μm_eV": 2.56, "direct_absorption_at_589_nm_per_μm": 0.064, "efficiency_of_an_ideal_solar_cell_0.5_μm_thick_by_direct_absorption_percent": 21.1}, "structure": {"cell": {"a": 7.183, "b": 8.185, "c": 11.534, "alpha": 82.93, "beta": 81.13, "gamma": 68.37}, "sites": [["C", "2i", 0.0065, 0.4534, 0.2858], ["C", "2i", 0.0255, 0.0982, 0.3058], ["C", "2i", 0.0616, 0.7945, 0.6029], ["C", "2i", 0.072, 0.6186, 0.6131], ["C", "2i", 0.1024, 0.348, 0.1892], ["C", "2i", 0.1097, 0.1681, 0.2019], ["C", "2i", 0.3495, 0.7448, 0.8493], ["C", "2i", 0.3697, 0.895, 0.7863], ["C", "2i", 0.4317, 0.5873, 0.7877], ["C", "2i", 0.4522, 0.2587, 0.3908], ["C", "2i", 0.4703, 0.414, 0.3311], ["C", "2i", 0.4671, 0.8909, 0.6702], ["H", "2i", 0.0279, 0.9644, 0.3111], ["H", "2i", 0.1289, 0.8422, 0.5219], ["H", "2i", 0.1455, 0.5375, 0.5402], ["H", "2i", 0.2166, 0.8442, 1.0092], ["H", "2i", 0.2531, 0.6248, 1.0018], ["H", "2i", 0.3033, 1.0198, 0.8265], ["H", "2i", 0.376, 0.2594, 0.4794], ["H", "2i", 0.4755, 1.0136, 0.6268], ["O", "2i", 0.0573, 0.7003, 0.191], ["O", "2i", 0.0975, 0.2799, 0.6319], ["N", "2i", 0.0122, 0.3643, 0.7186], ["N", "2i", 0.191, 0.3903, 0.0849], ["N", "2i", 0.2029, 0.0807, 0.1055], ["N", "2i", 0.2574, 0.7399, 0.96], ["N", "2i", 0.4036, 0.5752, 0.3728], ["N", "2i", 0.4246, 0.4305, 0.8321], ["S", "2i", 0.2734, 0.2158, 0.0125], ["S", "2i", 0.4644, 0.7042, 0.2694]], "relaxed_in": "r²SCAN+rVV10", "starting_structure": "a measured one from the Crystallography Open Database"}, "ground_state": {"method": "r²SCAN+rVV10", "program": "dft", "energy_above_hull_meV_per_atom": 340, "magnetic_order": "none"}, "notes_on_the_results": {"notes": ["Every transition is moved up by 0.62 eV, which makes the least direct gap 1.45 eV, as in HSE06. The band gap in HSE06 is 1.43 eV, and without phonons nothing is absorbed between the two.", "The transition across r²SCAN+rVV10's least direct gap, at a point near k = (0.34, 0.27, 0.48), is forbidden or nearly so: its Kane energy 2|p|²/m is under 0.01 eV. The first transition at that point whose mean Kane energy is 1 eV or more lies 2.09 eV higher.", "Some polarisation reaches 1 per μm at 1.45 eV, and each has done so by 3.04 eV. But they don't all reach it at once until 3.36 eV.", "Up to 8 eV, the mean ε₂, smoothed by 0.1 eV, has 6 peaks, of which the lowest in energy and the most prominent are 0.80 at 1.7 eV, 4.5 at 3.5 eV, 4.7 at 4.4 eV and 3.5 at 6.4 eV.", "Light of 589 nm lies above the direct gap, so the index there is the real part of a complex one, which we haven't tested and which can change fast with the wavelength. The mean index rises by 0.7229 from 656 to 486 nm, for an Abbe number of 1.6, which doesn't count, since the crystal absorbs at or near those wavelengths.", "Sunlight (AM1.5G) offers 31.8 mA/cm² above the band gap of 1.43 eV, of which a film 500 nm thick on a mirror, with no reflection at its front, absorbs 20.6. With only the radiative loss of a perfect absorber with that gap, a film's efficiency would be 21.1%.", "The remaining notes are on the crystal's structure and ground state.", "Its volume ends 8% smaller than in the measured structure from which it began. The calculation leaves out thermal and zero-point expansion.", "In our tests on crystals of molecules, so narrow a gap in r²SCAN+rVV10 was typically 25 to 40% narrower than HSE06's, which may itself be too narrow."]}, "run_times": {"this_property": ["HSE06 single point with band energies (60 atoms, 18 k-points, bands at 11 k-points): 35 s on 32 vCPUs (AMD EPYC).", "r²SCAN+rVV10 single point with independent-particle optics (60 atoms, 60 k-points, 258 bands, k·p interpolation between the k-points): 73 s on 16 vCPUs (AMD EPYC).", "r²SCAN+rVV10 single point with independent-particle optics (60 atoms, 60 k-points, 1 k-point for the optics, 72 empty bands): 42 s on 16 vCPUs (AMD EPYC).", "Together these used 49 vCPU-minutes."]}}